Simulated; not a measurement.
{"formula": "AgCuPdF6", "space_group": "P4_2nm", "property": "effective masses", "method": {"name": "r²SCAN without spin–orbit coupling or phonons, as the bare bands' conductivity masses, averaged over each edge's carriers at 300 K", "program": "The DFT code and BoltzTraP2 26.3.1", "known_error": "Our tests don't cover masses that fail their checks, or that are from a gap under 0.1 eV."}, "notes": ["Carrier masses, by BoltzTraP2 on the DFT code's bands in r²SCAN without spin–orbit coupling, whose gap is 0.06 eV. They are averaged over the carriers in all of a band edge's valleys at 300 K, with one relaxation time. Below, k is in the reciprocal axes of the conventional cell. The figures in these notes are only a guide, and aren't given as values.", "The remaining notes are on the crystal's structure and ground state.", "r²SCAN can choose the wrong magnetic order, or give one to a crystal that really has none."], "caution": "Some of these results are doubtful; see the notes after them.", "structure": {"cell": {"a": 4.909, "c": 9.863}, "sites": [["Ag", "2a", 0, 0, 0], ["Cu", "2a", 0, 0, 0.3336], ["Pd", "2a", 0, 0, 0.6708], ["F", "4c", 0.1806, 0.1806, 0.4893], ["F", "4c", 0.1995, 0.1995, 0.1921], ["F", "4c", 0.2238, 0.2238, 0.8221]], "relaxed_in": "r²SCAN", "starting_structure": "a calculated one from the Alexandria database"}, "values": {"electron_mass_mₑ": null, "hole_mass_mₑ": null}, "ground_state": {"method": "r²SCAN", "program": "dft", "energy_above_hull_meV_per_atom": 48, "magnetic_order": "ferrimagnetic"}, "notes_on_the_results": {"notes": ["Electrons, whose edge lies at A: 1.44 mₑ in the ab plane and 10.9 along c, with a harmonic mean of 2.02. Their density-of-states mass, that of one band with both spins which would hold as many carriers as all their valleys do, is 8.44 mₑ. Two bands of one spin meet at the edge. The other spin's edge lies about 1.18 eV higher.", "Holes, whose edge lies at a point near k = (0.39, 0, 0): 1.23 mₑ in the ab plane and 3.78 along c, with a harmonic mean of 1.58. Their density-of-states mass, that of one band with both spins which would hold as many carriers as all their valleys do, is 2.63 mₑ. At the edge's own wavevector, the next band of its spin lies 0.23 eV lower. Among the states within 0.1 eV of the edge, that vertical distance falls to zero. The other spin's edge lies about 0.39 eV lower.", "With a gap under 0.1 eV the masses are unsure, since a slight error in the levels could close it, or change a light mass greatly.", "The remaining notes are on the crystal's structure and ground state.", "Without a U, the gap in r²SCAN of a compound with moments on an open d shell can be several times too narrow."]}, "run_times": {"this_property": ["r²SCAN single point with band energies, 7 runs (18 atoms, 384 k-points, spin-polarised): from 30 s (bands at 2 k-points) to 2.0 min (bands at 320 k-points) on 16 vCPUs (AMD EPYC), summing to 7.7 min.", "BoltzTraP2, band interpolation and Boltzmann transport (18 atoms, 10 bands, 568 irreducible k-points): 25 s on 4 vCPUs (AMD EPYC).", "Together these used 2.1 vCPU-hours."]}}